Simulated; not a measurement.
{"formula": "SrZnAs2", "space_group": "I4/mmm", "property": "optical response and colour of a metal", "method": {"name": "r²SCAN", "program": "dft", "known_error": "In our tests on 21 metals, its reflectance near 633 nm missed the measured one by 4 percentage points in the median, but by 19 to 28 in copper, TiN and AuAl₂, and in an earlier test by 38 in VN."}, "notes": ["The spectrum is that of independent particles, without local fields or spin–orbit coupling. The free electrons' damping isn't calculated, but taken as 0.1 eV. The transitions between bands are smeared by 0.1 eV, and their lifetimes, which would smooth peaks and dips, are left out.", "A reflectance is a flat surface's at normal incidence, and the colour is that of its mirror reflection in daylight. They and ε are means over polarisations. The film is free-standing and has that mean ε, and the sunlight is AM1.5G. The sphere is far smaller than the wavelength, and a value for a range is a mean over photon energy. The dip is the lowest clear local minimum from 390 to 750 nm, and its place is only rough.", "The lowest plasmon is taken as the first energy at which ε₁ rises through zero with an ε₂ under 2, or under 5 if that zero is sharp. The strongest peak of energy loss can lie far higher."], "caution": "The crystal's structure or ground state is in some doubt; see the notes after the results.", "structure": {"cell": {"a": 4.044, "c": 22.342}, "sites": [["Sr", "4e", 0, 0, 0.1104], ["Zn", "4d", 0, 0.5, 0.25], ["As", "4c", 0, 0.5, 0], ["As", "4e", 0, 0, 0.3197]], "relaxed_in": "r²SCAN", "starting_structure": "a calculated one from the Alexandria database"}, "values": {"unscreened_plasma_energy_of_free_electrons_eV": 4.18, "least_unscreened_plasma_energy_over_polarisations_eV": 0.38, "polarisation_of_plasmon_and_onset": "across c", "lowest_plasmon_eV": 2.0, "interband_onset_eV": null, "width_of_clear_window_above_plasmon_eV": 0.0, "reflectance_percent": {"450 nm": 29, "550 nm": 21, "633 nm": 29, "650 nm": 35}, "permittivity_at_633_nm": {"ε1": 3.6, "ε2": 1.8}, "dip_in_reflectance": {"wavelength_nm": 590, "reflectance_percent": 18}, "interband_ε2": {"0.5 eV": 6.1, "0.75 eV": 13, "1 eV": 4.6, "1.25 eV": 2.5, "1.5 eV": 2.0, "2 eV": 1.6, "3 eV": 6.4, "5 eV": 13}, "colour_CIELAB": {"L*": 54, "a*": 8, "b*": -12, "C*": 14}, "sunlight_absorbed_by_an_opaque_piece_percent": 52, "daylight_through_a_10_nm_film_percent": 72, "width_of_hyperbolic_range_eV": 1.52, "absorption_of_a_small_sphere_in_water_um2_per_um3": {"400 to 700 nm": 13, "700 to 1350 nm": 11}, "mean_interband_ε2_from_800_to_2500_nm": 5.5}, "ground_state": {"method": "r²SCAN", "program": "dft", "energy_above_hull_meV_per_atom": 54, "magnetic_order": "none"}, "notes_on_the_results": {"notes": ["The free electrons' plasma energy is 4.18 eV (5.1 across c and 0.4 along c). The plasmon is given for light polarised across c, where the crystal conducts best. With the transitions between bands, the lowest plasmon lies at 2.00 eV, where that polarisation's ε₁ rises through zero and ε₂, with the free electrons' part, is 2.1. With such a loss a zero counts only if its width is under a fifth of its energy, and this one's width is 0.27 eV, which depends on the assumed damping. By axis, the lowest plasmons are: 2.00 eV across c and none under 8 eV along c.", "Up to 8 eV, the mean ε₂ of the transitions between bands has local peaks of 14 at 0.8 eV and 15 at 3.8 eV. For light polarised across c, the ε₂ of the transitions between bands is already over 1 at 0.3 eV, the lowest energy that is looked at, so no onset is given. It is over 1 at the plasmon, so no clear window, in which it would stay under 1, opens there.", "At 633 nm, by axis, ε is −0.55 + 2.1i across c and 12 + 1.2i along c. Depending on the polarisation, it reflects 28% across c and 31% along c, a contrast of 3 points.", "Between 0.5 and 5 eV, a small sphere of it in water absorbs with its most prominent peak at 1.77 eV, where its cross-section for each volume is 50 μm² per μm³ and ε is −3.3 + 2.5i for the polarisation that absorbs most. The sphere's plasmon needs ε₁ near −3.5 and a small ε₂.", "From 0.3 eV, the lowest energy that is looked at, to 1.82 eV the crystal is hyperbolic: ε₁ is negative for one polarisation and positive for another, and in both larger in size than ε₂. The loss matters least at 0.52 eV, where ε is −117 + 26i across c and 9.8 + 0.21i along c. Its upper end is set by the negative ε₁, and just beyond it ε is −2.4 + 2.4i across c.", "The remaining notes are on the crystal's structure and ground state.", "Another structure of this formula, one built by analogy in space group Pnma, lies 31 meV per atom below the crystal."]}, "run_times": {"this_property": ["r²SCAN single point with independent-particle optics (8 atoms, 324 k-points, 162-point k-mesh for the optics, 114 bands, k·p interpolation between the k-points): 74 s on 4 vCPUs (AMD EPYC)."]}}